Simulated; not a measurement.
{"step": "CHCHCCH2O* → CHCHCCHO* + H*", "face": "Ru(10-15)", "about": "Part of a network of reactions for the thermal atomic layer deposition of Ru on itself. The slab was cut from the crystal at rev-vdW-DF2's lattice (a = 2.711, c = 4.276 Å), and is 7.2 Å thick, with its lowest 50% of atoms held. It has narrow (0001) terraces, between steps of both close-packed sorts. In rev-vdW-DF2's tests of this slab with Cl, CO and an adatom, a finer k-mesh than the energies' moved an energy of adsorption by up to 0.01 eV (0.6%), a wider cell (where the site was the same) by 0.01 eV (0.6%), and more held layers by 0.13 eV (7.0%), where the percentages are of those energies' mean size.", "method": "Plane-wave PAW DFT in our DFT code. rev-vdW-DF2 made the structures and vibrations, from starts that learned potentials proposed, and r²SCAN+rVV10, optB88-vdW and RPBE are single points on those structures. optB88-vdW is close kin to rev-vdW-DF2, so their agreement shows little, and RPBE has no dispersion, so it binds large fragments too weakly. A star marks what is adsorbed. Each fragment is alone in its cell on a clean face, where a film that grows is crowded and rough. Energies are electronic, with no zero-point energy unless they say so. The slab is Ru80, with its lowest 40 atoms held, in a cell of 1.35 nm² by 22.5 Å, with a dipole correction. Its k-mesh is 2×2 shifted for structures and 3×3 for energies, which are extrapolated from a Gaussian smearing of 0.2 eV. Each energy had a search for lower electronic states. rev-vdW-DF2's also tested for a magnet, and the other methods have spin only where it found one. Wavenumbers are with the slab held still, so by the reduced mass the stretch of a bond to one of its atoms is too low, by up to about half where that atom is much the lighter. Reactants and products are each at their lowest found, and apart, from runs that aren't among those timed here. Atoms count as bonded within 1.22 times the sum of their covalent radii plus 0.1 Å, and hollows of different stacking aren't told apart.", "search": "The learned potential PET-MAD began 18 scans and 40 guesses with the bonds half made, and refined the lowest, which it also tried at 24 other places. Another learned potential climbed from 32 copies of the lowest tops. DFT tried 4 of the lowest paths, and a lower one may exist. Moves between sites and conformers are taken to be faster than the step. One calculator jumped between all these structures, which is the likely cause of any warning on its trajectory's energy.", "known_errors": ["Against 15 barriers of small molecules on Ru, Rh, Ir and NiAl, derived from measurements (three are those of functionals that match molecular beams, one of them RPBE), the mean absolute error was 0.41 eV (46% of the mean size) in rev-vdW-DF2, 0.50 (55%) in r²SCAN+rVV10, 0.35 (39%) in optB88-vdW and 0.16 (18%) in RPBE. On average rev-vdW-DF2 put the 7 from the gas 0.56 eV (77%) too low, the 5 splittings on the surface 0.29 eV (31%) too low and the 3 recombinations 0.28 eV (22%) too high. In rev-vdW-DF2, 29 differences between them of over 0.2 eV (0.87 on average) were 58% off, and 86% had the right sign. So rev-vdW-DF2 missed our pass mark (0.2 eV and 25%, with differences under 50% off and 85% right in sign). RPBE met it. Trends between faces are barely tested. No measured case had a halogen, a precursor or a large ligand, or was on Mo or a silicide.", "A random 162 steps were searched again on PET-MAD alone, about three times as hard and from another seed. In rev-vdW-DF2 its top was over 0.1 eV lower (about 14% of a typical barrier) in 24, and that much higher in 11. Only 10 of the lower ones were converged saddles that lead to the products, and those were at most 0.5 eV lower.", "As a test of the program alone, VASP made r²SCAN+rVV10 single points on the same structures for 1099 steps of smaller fragments without spin. Its barriers differed from our DFT code's by a mean 0.004 eV (0.6% of their mean size), and by at most 0.03."], "outcome": "The top is a saddle that was converged on DFT's forces, with a negative curvature along its mode. DFT relaxations from its two sides gave the structures before and after it. Those could stop at 0.05 eV/Å, so either may be a shelf and no true minimum.", "top_above_the_reactants_eV": {"rev-vdW-DF2": 0.6, "r²SCAN+rVV10": 0.68, "optB88-vdW": 0.61, "RPBE": 0.52, "range": "0.16 eV, 27% of their mean size (0.08 eV without RPBE)"}, "reaction_energy_eV": {"rev-vdW-DF2": -0.42, "r²SCAN+rVV10": -0.51, "optB88-vdW": -0.35, "RPBE": -0.41, "range": "0.16 eV, 38% of their mean size (0.16 eV without RPBE)", "signs": "agree"}, "rates": {"about": "By transition-state theory, at kT/h over the highest in free energy of the top and the two sides, with no tunnelling, diffusion or count of equivalent paths. Where two fragments meet, a constant is per site, and is to be multiplied by both coverages. The adsorbate's atoms vibrate harmonically on a rigid slab, with imaginary modes and those under 50 cm⁻¹ raised to that, which understates the entropy of what is loosely bound.", "°C": [200, 300, 400], "forward": {"rev-vdW-DF2_zero_point_change_to_the_top_eV": -0.19, "rev-vdW-DF2_prefactor_over_the_top_at_300_°C_per_s": "2.5e+13", "log10_rate_constant_per_s": {"rev-vdW-DF2": [8.9, 9.8, 10.4], "r²SCAN+rVV10": [8.1, 9.1, 9.8], "optB88-vdW": [8.8, 9.7, 10.3], "RPBE": [9.8, 10.5, 11.0], "range": [1.7, 1.4, 1.2], "range_without_RPBE": [0.8, 0.7, 0.6]}}, "backward": {"rev-vdW-DF2_zero_point_change_to_the_top_eV": -0.05, "rev-vdW-DF2_prefactor_over_the_top_at_300_°C_per_s": "1.5e+13", "log10_rate_constant_per_s": {"rev-vdW-DF2": [2.8, 4.7, 6.0], "r²SCAN+rVV10": [1.0, 3.2, 4.7], "optB88-vdW": [3.5, 5.2, 6.4], "RPBE": [3.7, 5.4, 6.6], "range": [2.7, 2.2, 1.9], "range_without_RPBE": [2.5, 2.0, 1.7]}}}, "in_rev-vdW-DF2": {"apart": {"CHCHCCH2O*": "C to 2 Ru (×2); C to 1 Ru; O to 2 Ru", "CHCHCCHO*": "C to 2 Ru (×2); C to 1 Ru; O to 2 Ru", "H*": "H to 2 Ru"}, "along_the_path": {"before": {"eV_against_the_top_on_the_structures_mesh": -0.48, "parting_C6–H7_Å": 1.11, "bonded": "C to 2 Ru (×2); O to 1 Ru"}, "top": {"eV_against_the_top_on_the_structures_mesh": 0.0, "parting_C6–H7_Å": 1.66, "bonded": "C to 2 Ru (×2); H to 1 Ru; O to 1 Ru"}, "after": {"eV_against_the_top_on_the_structures_mesh": -0.84, "parting_C6–H7_Å": 3.74, "bonded": "C to 2 Ru (×2); C to 1 Ru; H to 3 Ru; O to 2 Ru"}}, "at_the_top": {"bonds_to_the_slab_Å": {"C1–Ru(s)": [2.11, 2.11], "C5–Ru(s)": [2.1, 2.11], "H7–Ru(s)": [1.74], "O9–Ru(s)": [2.04]}, "own_bonds_Å": {"C1–H2": 1.1, "C1–C3": 1.43, "C3–H4": 1.1, "C3–C5": 1.43, "C5–C6": 1.48, "C6–H8": 1.1, "C6–O9": 1.3}, "bader_charge_e": -1.05, "bader_charges_e": {"C1": -0.33, "H2": 0.04, "C3": -0.08, "H4": 0.03, "C5": -0.29, "C6": 0.73, "H7": -0.14, "H8": 0.06, "O9": -1.07}, "work_function_eV": {"clean": 4.87, "with_it": 4.62}, "d_band_centre_of_the_bonded_atoms_when_clean_eV": -1.43, "largest_move_of_a_slab_atom_Å": 0.1, "wavenumbers_cm-1": "681i 136 148 179 261 312 331 378 459 466 518 606 665 728 836 867 989 1068 1162 1186 1236 1320 1361 1457 2932 2954 2978", "structure_Å": "C1 0.00 0.00 0.67; H2 -0.32 0.80 1.35; C3 0.29 -1.26 1.30; H4 0.42 -1.25 2.39; C5 0.30 -2.52 0.63; C6 0.15 -3.76 1.43; H7 -1.16 -4.45 0.69; H8 -0.42 -3.70 2.38; O9 1.05 -4.70 1.40; Ru(s) -0.40 0.17 -1.39; Ru(s) 1.91 0.41 -0.14; Ru(s) -0.10 -2.56 -1.44; Ru(s) 2.23 -2.26 -0.16; Ru(s) -2.13 -4.16 -0.72; Ru(s) 2.42 -4.96 -0.09"}}, "run_times": ["a search for a fragment's poses with the learned potential PET-MAD (89 atoms): 684 s on 16 vCPUs (AMD EPYC).", "a search for a step's saddles with the learned potential PET-MAD (89 atoms): 1,323 s on 16 vCPUs (AMD EPYC).", "rev-vdW-DF2 search for a saddle and its ends in our DFT code, with the learned potential PET-MAD choosing the steps, 2 runs (89 atoms): 572 to 1,433 s each on 16 vCPUs (AMD EPYC).", "rev-vdW-DF2 relaxation of a slab in our DFT code (80 atoms): 45 s on 16 vCPUs (AMD EPYC).", "rev-vdW-DF2 single point on a slab in our DFT code, with a search for lower electronic states, 3 runs (80 to 89 atoms): 29 to 407 s each on 16 vCPUs (AMD EPYC).", "r²SCAN+rVV10 single point on a slab in our DFT code, with a search for lower electronic states, 2 runs (80 to 89 atoms): 156 to 200 s each on 16 vCPUs (AMD EPYC).", "optB88-vdW single point on a slab in our DFT code, with a search for lower electronic states, 2 runs (80 to 89 atoms): 54 to 133 s each on 16 vCPUs (AMD EPYC, Intel Xeon).", "RPBE single point on a slab in our DFT code, with a search for lower electronic states, 2 runs (80 to 89 atoms): 37 to 61 s each on 16 vCPUs (AMD EPYC).", "searches for saddles and their ends with a learned potential, and not DFT (89 atoms): 18 s on one shared H100.", "rev-vdW-DF2 force constants of an adsorbate by finite differences in our DFT code, 2 runs (89 atoms): 608 to 769 s each on 16 vCPUs (AMD EPYC, Intel Xeon)."]}